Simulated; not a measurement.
{"property": "formation energy and charge levels of a defect in a 2D semiconductor or insulator", "host": "monolayer MoTe₂ (2H)", "formula": "MoTe2", "defect": "an adatom of Ba", "symbol": "Ba_ad", "series": ["Adatoms on monolayer MoTe₂, with what is put in changing", "Monolayers with Ba as an adatom, with the host changing"], "method": "Plane-wave PAW DFT in our DFT code, on a free-standing monolayer that repeats only in its plane, with no symmetry and no vibrations. r²SCAN+rVV10 made 106 rough relaxations in a cell of 36 sites at one k-point, from different sites, remade bonds, random moves and net spins, and from the lowest neutral shapes among 120 relaxations in a learned potential. The search had no starts from the learned potential PET-MAD. In 3,051 other cases its starts gave a neutral form over 0.1 eV (4% of a typical gap) below the other first starts' in 1.0%, and such a form of another defect in 2.4%. That test covered only neutral states. r²SCAN+rVV10 relaxed the lowest few at each charge in the main cell of 108 sites at Γ, and HSE06, which has no dispersion here, relaxed the lowest few of those, and each charge's shape at the next. r²SCAN+rVV10 also tried HSE06's lowest. rev-vdW-DF2 relaxed only r²SCAN+rVV10's lowest, or failing that HSE06's. Each of these three functionals has its own lattice, which is held. Forces were brought under 0.025 eV/Å. The charges from −2 to +2 were tried. The screened hybrid is a single point on HSE06's structure. It is r²SCAN with a share of exact exchange that follows the sheet's calculated screening, from 5% at short range to 100% at long range. Spin–orbit coupling is only in the values that name it, which are single points with any moment along the normal. Each listed charge's lowest state in the main cell was tested by our DFT code's search for lower electronic states. A charged cell is corrected to a lone defect by our own form of the dielectric-slab correction (after Komsa and others, Phys. Rev. X 4, 031044), with r²SCAN+rVV10's static polarisabilities and the far atoms' potentials.", "lab_check_and_known_error": "This kind missed its lab check for levels, sites and ionisation energies, and passed it for the type of doping. The levels were measured by tunnelling in Mo and W dichalcogenides on substrates, while these sheets are free, and are themselves uncertain by 0.1 to 0.35 eV. With spin–orbit shifts added, HSE06's one-electron levels missed 21 measured depths by 0.30 eV on average (14% of the gap, against a mark of 10%), mostly by being shallower, and ordered 87% of clearly different pairs rightly. Its charge transition levels missed 12 by 0.29 eV (15%), the screened hybrid's by 0.27 (14%), and both ordered only 55% rightly. HSE06 had the measured type of doping in 24 of 26 cases, and the site, shape or spin in 10 of 14, some of them measured on thicker crystals, and two hosts' ionisation energies missed by 3% on average. Before doubtful measurements were set aside those were 25 of 29, 10 of 15 and, for three hosts, 6%. No formation energy was checked against a measurement. In r²SCAN+rVV10, and mostly in Mo and W dichalcogenides, a cell about twice as large moved formation energies and levels by 0.02 eV on average (under 1% of the mean energy or gap), though a shallow carrier's can move by 0.2. In that functional VASP repeated 49 formation energies to 0.02 eV on average (0.7% of their mean size), and 99 levels to under 0.01 eV (0.3% of the gap). In 59 cases from across this kind, a search with three times the starts found an HSE06 state that was over 0.1 eV lower (4% of a typical gap) at 10 of 195 charges, by up to 0.85 eV, though at none in a Mo or W dichalcogenide.", "definitions": "A defect counts as named while its guests stay near their sites and no other atom leaves its own by most of a bond. Other defects of the same atoms, such as swaps, weren't searched in full. Charge transition levels are thermodynamic, between the lowest shapes and spins found at each charge, and include the weakly screened energy of charging a sheet in vacuum. Of the band gaps, only the screened hybrid's and G₀W₀'s have that energy too, so a level just beyond another method's edge (a negative depth) can be inside a free sheet's gap. The screened hybrid's depths can be a few tenths of an eV too large, as its gap is mostly wider than G₀W₀'s and lacks spin–orbit coupling. A substrate or a dielectric would narrow the gap, and make donors and acceptors shallower. A carrier spreads over the cell if its mean weight on the outer half of the atoms is over 60% of that on all. A charge that is only such a carrier isn't counted, and a method that doesn't hold a charge has no value for its levels. A defect that is positive at mid-gap acts as a donor, and one that is negative as an acceptor, while a neutral one may still be a deep trap. There two charges are given where a level lies within 0.1 eV, and a neutral defect's spread carrier counts as given up. The screening length is 2π times the in-plane polarisability. One-electron levels are Kohn–Sham eigenvalues above that method's valence band, aligned by the far atoms with no charge correction. They're among the ten bands on either side of the last filled one, less those that spread over the cell. Without spin or spin–orbit coupling each holds two electrons. HSE06's solid reservoirs have r²SCAN+rVV10's cells, which are scaled to its own minimum unless they hold layers, chains or molecules. In a limit that is rich in one of the host's elements, the monolayer sets the other's, and no further compound is considered. A method in which the monolayer is unstable against its elements has no such limits. Heights count from the bent sheet, and nearest atoms are in Å from the defect's middle, with z along the normal. Moments are Hirshfeld's. A small v is a vacancy.", "notes": ["Ba_ad(+1) has opposed moments in HSE06, which favours them, so it may be a broken-symmetry stand-in for the true spin state. Its largest moment is 0.8 μB there, and 0.6 in r²SCAN+rVV10.", "Ba_ad(0) has another spin within 0.05 eV in HSE06, so its spin is undecided.", "Ba_ad(0) has opposed moments in HSE06, which favours them, so it may be a broken-symmetry stand-in for the true spin state. Its largest moment is 0.8 μB there, and 0.6 in r²SCAN+rVV10.", "Ba_ad(-1) has another spin within 0.05 eV in HSE06, so its spin is undecided.", "Ba_ad(-1) has opposed moments in HSE06, which favours them, so it may be a broken-symmetry stand-in for the true spin state. Its largest moment is 1.1 μB there, and 0.7 in r²SCAN+rVV10.", "In r²SCAN+rVV10 the level to the charge -2 lies well inside the conduction band, and isn't listed."], "host_values": {"lattice_constants_Å": {"HSE06": [3.512], "r²SCAN+rVV10": [3.54], "rev-vdW-DF2": [3.538]}, "bonds_in_HSE06_Å": {"Mo–Te": [2.7]}, "band_gap_eV": {"HSE06": 1.57, "screened hybrid": 1.9, "r²SCAN+rVV10": 1.17, "rev-vdW-DF2": 1.11, "r²SCAN+rVV10 with spin–orbit coupling": 1.04, "G₀W₀ from r²SCAN, on HSE06's structure": 1.67}, "valence_band_from_the_vacuum_eV": {"HSE06": -5.22, "screened hybrid": -5.4, "r²SCAN+rVV10": -5.08, "rev-vdW-DF2": -5.08, "r²SCAN+rVV10 with spin–orbit coupling": -4.95}, "static_screening_length_in_r²SCAN+rVV10_Å": 67.6, "carriers_trapped_by_the_perfect_sheet": {"about": "In the same cells and methods, the sheet with no defect was searched for a pair of holes or of electrons that traps itself, from joined atoms and broken bonds, and in HSE06 for a single carrier, from a few distortions. A positive depth means that they are lower trapped than in the band, and a negative one that the state is metastable. No barrier to trapping was calculated, and none of this was checked against a measurement.", "states": [{"carriers": "an electron", "structure_in_HSE06": "No bond is made or broken. The largest moment is 0.78 μB, on Mo.", "transition": "(0/-1)", "below_the_conduction_band_eV": {"HSE06": -0.06, "screened hybrid": 0.02}}, {"carriers": "two electrons", "structure_in_HSE06": "No bond is made or broken. The largest moment is 0.80 μB, on Mo.", "transition": "(0/-2)", "below_the_conduction_band_eV": {"HSE06": -0.33, "screened hybrid": -0.24}}]}, "formation_energy_eV_per_formula_unit": {"HSE06": -1.0, "r²SCAN+rVV10": -0.66, "rev-vdW-DF2": -0.53}}, "formation_energy_when_neutral_eV": {"from bcc Ba": {"HSE06": 0.0, "r²SCAN+rVV10": -0.01, "rev-vdW-DF2": 0.28}}, "energy_released_as_the_free_neutral_atom_joins_the_sheet_eV": {"HSE06": 1.76, "r²SCAN+rVV10": 2.19, "rev-vdW-DF2": 1.63}, "charge_with_the_Fermi_level_at_mid_gap": {"HSE06": "+1", "screened hybrid": "+1", "r²SCAN+rVV10": "+1", "rev-vdW-DF2": "+1"}, "charges_stable_within_the_gap": {"HSE06": [2, 1, 0, -1], "screened hybrid": [2, 1, 0, -1]}, "charge_transition_levels": [{"transition": "(+2/+1)", "from_the_vacuum_eV": {"HSE06": -4.91, "screened hybrid": -4.82, "r²SCAN+rVV10": -4.85, "rev-vdW-DF2": -4.89, "r²SCAN+rVV10 with spin–orbit coupling": -4.83}, "above_the_valence_band_eV": {"HSE06": 0.31, "screened hybrid": 0.58, "r²SCAN+rVV10": 0.23, "rev-vdW-DF2": 0.19, "r²SCAN+rVV10 with spin–orbit coupling": 0.11}, "below_the_conduction_band_eV": {"HSE06": 1.26, "screened hybrid": 1.32, "r²SCAN+rVV10": 0.94, "rev-vdW-DF2": 0.91, "r²SCAN+rVV10 with spin–orbit coupling": 0.92}}, {"transition": "(+1/0)", "from_the_vacuum_eV": {"HSE06": -4.28, "screened hybrid": -4.22, "r²SCAN+rVV10": -4.3, "rev-vdW-DF2": -4.35, "r²SCAN+rVV10 with spin–orbit coupling": -4.28}, "above_the_valence_band_eV": {"HSE06": 0.93, "screened hybrid": 1.18, "r²SCAN+rVV10": 0.78, "rev-vdW-DF2": 0.73, "r²SCAN+rVV10 with spin–orbit coupling": 0.66}, "below_the_conduction_band_eV": {"HSE06": 0.64, "screened hybrid": 0.73, "r²SCAN+rVV10": 0.39, "rev-vdW-DF2": 0.38, "r²SCAN+rVV10 with spin–orbit coupling": 0.37}}, {"transition": "(0/-1)", "from_the_vacuum_eV": {"HSE06": -3.82, "screened hybrid": -3.73, "r²SCAN+rVV10": -3.8, "rev-vdW-DF2": -3.69, "r²SCAN+rVV10 with spin–orbit coupling": -3.79}, "above_the_valence_band_eV": {"HSE06": 1.4, "screened hybrid": 1.67, "r²SCAN+rVV10": 1.27, "rev-vdW-DF2": 1.39, "r²SCAN+rVV10 with spin–orbit coupling": 1.16}, "below_the_conduction_band_eV": {"HSE06": 0.17, "screened hybrid": 0.23, "r²SCAN+rVV10": -0.1, "rev-vdW-DF2": -0.28, "r²SCAN+rVV10 with spin–orbit coupling": -0.12}}], "agreement_of_the_methods": "HSE06, r²SCAN+rVV10 and rev-vdW-DF2 disagree on the sign of the formation energy from the elements, and span 0.29 eV, or 104% of the largest. HSE06, screened hybrid, r²SCAN+rVV10 and rev-vdW-DF2 agree on its charge at mid-gap. From the vacuum, the 4 functionals' (+2/+1) levels span 0.09 eV, or 6% of HSE06's gap. From the vacuum, the 4 functionals' (+1/0) levels span 0.13 eV, or 8% of HSE06's gap. From the vacuum, the 4 functionals' (0/-1) levels span 0.13 eV, or 8% of HSE06's gap.", "states": [{"charge": 2, "method": "HSE06", "net_spin_μB": 0, "structure": "One Ba lies 2.55 Å beyond the sheet's outer plane of atoms, in line with a site of Mo along the normal, with 3 Te at 3.32 Å and 1 Mo at 4.29 Å.", "Bader_charges_e": ["Ba +1.53"], "one_electron_levels_in_the_gap_eV": {"HSE06": ["1.47: empty, 84% on Mo, 15% on Te", "1.51 (×2): empty, 45% on Mo, 35% on Te, 20% on Ba"], "r²SCAN+rVV10 with spin–orbit coupling": ["1.04 (×2): empty"]}, "charge_correction_eV": 3.45, "nearest_atoms": ["Ba 0.00 0.00 4.39", "Te 0.00 2.10 1.82", "Te 1.82 -1.05 1.81", "Te -1.82 -1.05 1.81", "Mo 0.00 0.00 0.10"], "next_states_found": [{"higher_by_eV": {"HSE06": 0.17}, "net_spin_μB": 0, "structure": "One Ba lies 2.59 Å beyond the sheet's outer plane of atoms, in a hollow, with 3 Te at 3.33 Å."}]}, {"charge": 1, "method": "HSE06", "net_spin_μB": 1, "structure": "One Ba lies 2.45 Å beyond the sheet's outer plane of atoms, in line with a site of Mo along the normal, with 3 Te at 3.26 (×2) and 3.28 Å and 1 Mo at 4.18 Å.", "largest_moments_μB": ["Mo 0.84", "Mo 0.74", "Mo -0.46", "Mo -0.10", "Mo -0.09", "Mo 0.07", "Mo -0.07"], "Bader_charges_e": ["Ba +1.48"], "one_electron_levels_in_the_gap_eV": {"HSE06": ["0.46: up, filled, 70% on Mo, 29% on Te", "1.52: up, empty, 69% on Mo, 25% on Te, 6% on Ba", "1.56: up, empty, 51% on Mo, 34% on Te, 15% on Ba", "0.06: down, filled, 72% on Mo, 28% on Te", "1.50: down, empty, 74% on Mo, 23% on Te", "1.55: down, empty, 50% on Mo, 34% on Te, 16% on Ba"], "r²SCAN+rVV10 with spin–orbit coupling": ["0.62: filled", "0.96 (×2): empty"]}, "charge_correction_eV": 1.04, "nearest_atoms": ["Ba 0.00 0.00 4.28", "Te -1.75 -1.03 1.73", "Te 1.83 -1.01 1.76", "Te 0.03 2.25 1.89", "Mo 0.06 0.25 0.10"], "next_states_found": [{"higher_by_eV": {"HSE06": 0.09}, "net_spin_μB": 1, "structure": "One Ba lies 2.46 Å beyond the sheet's outer plane of atoms, in a hollow, with 3 Te at 3.25 and 3.27 (×2) Å. Its moments are opposed (a broken-symmetry state), so this isn't a true gap between multiplets."}]}, {"charge": 0, "method": "HSE06", "net_spin_μB": 0, "structure": "One Ba lies 2.35 Å beyond the sheet's outer plane of atoms, in line with a site of Mo along the normal, with 3 Te at 3.21 (×2) and 3.27 Å and 1 Mo at 4.09 Å.", "largest_moments_μB": ["Mo -0.76", "Mo 0.76", "Mo 0.75", "Mo -0.75", "Mo 0.47", "Mo -0.47", "Mo 0.08"], "Bader_charges_e": ["Ba +1.41"], "one_electron_levels_in_the_gap_eV": {"HSE06": ["0.13: up, filled, 70% on Mo, 29% on Te", "0.53: up, filled, 68% on Mo, 31% on Te", "1.42: up, empty, 71% on Mo, 23% on Te, 7% on Ba", "0.13: down, filled, 70% on Mo, 29% on Te", "0.53: down, filled, 68% on Mo, 31% on Te", "1.42: down, empty, 71% on Mo, 23% on Te, 7% on Ba"], "r²SCAN+rVV10 with spin–orbit coupling": ["0.62 (×2): filled", "0.96 (×2): empty"]}, "nearest_atoms": ["Ba 0.00 0.00 4.16", "Te -1.87 -0.92 1.72", "Te 1.87 -0.92 1.72", "Te 0.00 2.25 1.79", "Mo 0.00 0.16 0.08"], "next_states_found": [{"higher_by_eV": {"HSE06": 0.01}, "net_spin_μB": 2, "structure": "One Ba lies 2.35 Å beyond the sheet's outer plane of atoms, in line with a site of Mo along the normal, with 3 Te at 3.21 (×2) and 3.27 Å and 1 Mo at 4.09 Å. Its moments are opposed (a broken-symmetry state), so this isn't a true gap between multiplets."}, {"higher_by_eV": {"HSE06": 0.24}, "net_spin_μB": 0, "structure": "One Ba lies 2.35 Å beyond the sheet's outer plane of atoms, in line with a site of Mo along the normal, with 3 Te at 3.21 and 3.23 (×2) Å and 1 Mo at 4.08 Å."}]}, {"charge": -1, "method": "HSE06", "net_spin_μB": 1, "structure": "One Ba lies 2.28 Å beyond the sheet's outer plane of atoms, in line with a site of Mo along the normal, with 3 Te at 3.19 (×2) and 3.25 Å and 1 Mo at 4.03 Å.", "largest_moments_μB": ["Mo 1.06", "Mo -0.92", "Mo 0.86", "Mo -0.80", "Mo 0.78", "Mo 0.54", "Mo -0.48"], "Bader_charges_e": ["Ba +1.36"], "one_electron_levels_in_the_gap_eV": {"HSE06": ["0.14: up, filled, 69% on Mo, 30% on Te", "0.54: up, filled, 68% on Mo, 30% on Te", "0.62: up, filled, 71% on Mo, 28% on Te", "1.53: up, empty, 42% on Ba, 33% on Mo, 26% on Te", "0.30: down, filled, 67% on Mo, 32% on Te", "0.52: down, filled, 67% on Mo, 31% on Te", "1.55: down, empty, 38% on Mo, 36% on Ba, 26% on Te"], "r²SCAN+rVV10 with spin–orbit coupling": ["0.05: filled", "0.17: filled", "0.51: filled", "0.55: filled", "0.70: filled"]}, "charge_correction_eV": 0.32, "nearest_atoms": ["Ba 0.00 0.00 4.09", "Te 1.73 -1.09 1.64", "Te -0.12 2.06 1.66", "Te -2.05 -1.17 1.85", "Mo -0.32 -0.16 0.07"], "next_states_found": [{"higher_by_eV": {"HSE06": 0.03}, "net_spin_μB": 3, "structure": "One Ba lies 2.28 Å beyond the sheet's outer plane of atoms, in line with a site of Mo along the normal, with 3 Te at 3.19 (×2) and 3.24 Å and 1 Mo at 4.03 Å. Its moments are opposed (a broken-symmetry state), so this isn't a true gap between multiplets."}]}], "lowest_neutral_shapes_of_the_search": [{"method": "r²SCAN+rVV10, roughly, in the small cell", "above_the_lowest_eV": 0.0, "net_spin_μB": 0, "structure": "One Ba lies 2.32 Å beyond the sheet's outer plane of atoms, in a hollow, with 3 Te at 3.19 (×2) and 3.31 Å and 1 Mo at 4.08 Å. Of the host's atoms, these have drawn together: Mo–Mo from 3.54 to 3.12 Å and Mo–Mo from 3.54 to 3.14 Å (×2)."}, {"method": "r²SCAN+rVV10, roughly, in the small cell", "above_the_lowest_eV": 0.06, "net_spin_μB": 2, "structure": "One Ba lies 2.34 Å beyond the sheet's outer plane of atoms, in line with a site of Mo along the normal, with 3 Te at 3.18 and 3.24 (×2) Å and 1 Mo at 4.09 Å."}, {"method": "r²SCAN+rVV10, roughly, in the small cell", "above_the_lowest_eV": 0.13, "net_spin_μB": 0, "structure": "One Ba lies 2.40 Å beyond the sheet's outer plane of atoms, in line with a site of Mo along the normal, with 3 Te at 3.21 (×2) and 3.24 Å and 1 Mo at 4.18 Å. Of the host's atoms, these have drawn together: Mo–Mo from 3.54 to 3.13 Å and Mo–Mo from 3.54 to 3.14 Å."}, {"method": "r²SCAN+rVV10, roughly, in the small cell", "above_the_lowest_eV": 0.23, "net_spin_μB": 2, "structure": "One Ba lies 2.36 Å beyond the sheet's outer plane of atoms, in a hollow, with 3 Te at 3.20 (×2) and 3.25 Å."}], "run_times": ["r²SCAN+rVV10 single point in our DFT code (36 atoms): 14 s on 4 vCPUs (AMD EPYC).", "r²SCAN+rVV10 rough relaxations of the search, up to eight in turn, in our DFT code, 19 runs (37 atoms): 134 to 3,499 s each on 4 vCPUs (AMD EPYC 9755).", "relaxations with a learned potential, and not DFT (37 atoms): 2 s on one shared H100.", "r²SCAN+rVV10 single point in our DFT code, 6 runs (108 to 109 atoms): 43 to 267 s each on 16 vCPUs (AMD EPYC, AMD EPYC 9755).", "r²SCAN+rVV10 relaxation in our DFT code, 16 runs (109 atoms): 173 to 1,930 s each on 16 vCPUs (AMD EPYC 9755).", "HSE06 single point in our DFT code (108 atoms): 14 s on one H100.", "HSE06 relaxation in our DFT code, 21 runs (109 atoms): 13 to 60 s each on one H100.", "HSE06 search for a lower electronic state in our DFT code, 5 runs (109 atoms): 54 to 69 s each on one H100.", "r²SCAN+rVV10 search for a lower electronic state in our DFT code, 5 runs (109 atoms): 660 to 1,043 s each on 16 vCPUs (AMD EPYC 9755, Intel Xeon 6975P-C).", "screened hybrid single point in our DFT code (108 atoms): 31 s on one H200.", "screened hybrid single point with a search for a lower electronic state in our DFT code, 4 runs (109 atoms): 48 to 168 s each on one H100.", "rev-vdW-DF2 single point in our DFT code (108 atoms): 26 s on 16 vCPUs (AMD EPYC).", "rev-vdW-DF2 relaxation with a search for a lower electronic state in our DFT code, 4 runs (109 atoms): 160 to 866 s each on 16 vCPUs (AMD EPYC 9755).", "r²SCAN+rVV10 spin–orbit single point in our DFT code (108 atoms): 15 s on one H200.", "r²SCAN+rVV10 spin–orbit single point with a search for a lower electronic state in our DFT code, 4 runs (109 atoms): 25 to 59 s each on one H100."]}